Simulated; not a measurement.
{"formula": "Am2GeMoO8", "space_group": "I-4", "property": "refractive index and optical absorption", "method": {"name": "r²SCAN by independent particles, moved to HSE06's gap, without excitons, local fields, phonons or spin–orbit coupling", "program": "dft", "known_error": "In our test on PbTe, whose gap spin–orbit coupling nearly closes, this method falsely made it a solar cell of 28% efficiency."}, "notes": ["Spin–orbit coupling, which is left out, splits a partly filled f shell, and may change the gap and this spectrum markedly.", "The onsets share the error of HSE06's gap. We have no test on such magnets, and in our tests on four magnetic dioxides of actinides HSE06 missed the measured gap by 0.3 eV on average.", "The remaining notes are on the crystal's structure and ground state.", "Nearly all the compounds of Am from which the hull is built are copies of like elements' compounds, so a missing competing phase is likelier than usual.", "A partly filled 5f shell has several states in r²SCAN, and a calculation can end in one that is up to 0.1 eV per atom above the lowest, with another gap and another ranking of the magnetic orders. In our tests against measurement, r²SCAN bound trivalent americium too weakly, by about 0.8 eV for each Am atom, and tetravalent by 0.4. So it can make americium divalent where it really isn't.", "The ground state's moments on americium are the spins alone, without the orbital moments that spin–orbit coupling brings. In trivalent americium, the usual kind, the orbital moment cancels the spin, so americium may really have no moment.", "r²SCAN puts the filled 5f levels of americium too high and the empty ones too low, so the real gap may be much wider than r²SCAN's, as it was by 1.5 to 2 eV in our tests of three dioxides.", "With spin–orbit coupling a gap in r²SCAN is usually too narrow, so it needn't be nearer the real one than the gap without.", "r²SCAN can choose the wrong magnetic order, or give one to a crystal that really has none."], "caution": "Some of these results are doubtful; see the notes after them.", "structure": {"cell": {"a": 5.207, "c": 11.297}, "sites": [["Am", "2a", 0, 0, 0], ["Am", "2c", 0, 0.5, 0.25], ["Ge", "2b", 0, 0, 0.5], ["Mo", "2d", 0, 0.5, 0.75], ["O", "8g", 0.1504, 0.2487, 0.8323], ["O", "8g", 0.161, 0.7635, 0.4134]], "relaxed_in": "r²SCAN", "starting_structure": "a guess, made by putting other elements into another crystal's structure, with its cell estimated from like compounds, by learned potentials and a fit to DFT's volumes"}, "values": {"refractive_index_at_long_wavelengths": 2.21, "electronic_permittivity": 4.9, "refractive_index_at_589_nm": 2.35, "refractive_index_at_589_nm_by_polarisation": {"across c": 2.36, "along c": 2.31}, "birefringence_at_long_wavelengths": 0.055, "birefringence_at_589_nm": 0.051, "abbe_number": null, "onset_of_direct_absorption_at_1_per_μm_eV": 2.51, "onset_above_band_gap_eV": 0.16, "onset_of_direct_absorption_at_10_per_μm_eV": 2.85, "direct_absorption_at_589_nm_per_μm": 0, "efficiency_of_an_ideal_solar_cell_0.5_μm_thick_by_direct_absorption_percent": 11.1}, "ground_state": {"method": "r²SCAN", "program": "dft", "energy_above_hull_meV_per_atom": 0, "magnetic_order": "ferromagnetic", "kind_of_order_is_decided_in_this_method": false}, "notes_on_the_results": {"notes": ["Spin–orbit coupling takes much of r²SCAN's gap, so this spectrum, which lacks it, may be far from the real one.", "Every transition is moved up by 2.08 eV, which makes the least direct gap 2.49 eV, as in HSE06. The band gap in HSE06 is 2.36 eV, and without phonons nothing is absorbed between the two.", "The transition across r²SCAN's least direct gap, at Γ, is weak: its Kane energy 2|p|²/m is 0.02 eV, as a mean over polarisations (0.00 across c and 0.04 along c). That is summed over the 3 transitions within about 0.03 eV of the lowest. No transition at that point up to 3.0 eV higher has a mean Kane energy of 1 eV.", "Some polarisation reaches 1 per μm at 2.49 eV, and at 2.59 eV all of them do, a spread of 0.10 eV. By axis, it is first reached at 2.59 eV across c and 2.49 eV along c.", "Up to 9 eV, the mean ε₂, smoothed by 0.1 eV, has 6 peaks, of which the lowest in energy and the most prominent are 2.4 at 3.0 eV, 3.2 at 3.7 eV, 2.7 at 6.3 eV and 4.7 at 7.6 eV.", "The mean index rises by 0.2227 from 656 to 486 nm, for an Abbe number of 6.1, which doesn't count, since the crystal absorbs at or near those wavelengths.", "Sunlight (AM1.5G) offers 8.1 mA/cm² above the band gap of 2.36 eV, of which a film 500 nm thick on a mirror, with no reflection at its front, absorbs 5.9 by direct transitions. With only the radiative loss of a perfect absorber with that gap, a film's efficiency would be 11.1%. That is as uncertain as the absorption near the edge.", "The shift exceeds the gap that it corrects, so the strength of the absorption near the edge is uncertain. Where that absorption is strong, the index is uncertain too, even at long wavelengths. In a magnet one shift for all transitions is crude, and those within an ion's own shell, which colour many such crystals, are missing. With Am, spin–orbit coupling could lower the edge by anything from almost nothing to about 1.2 eV, and no value from this spectrum is corrected for that. If p, d or f levels of Am form a band edge, spin–orbit coupling mixes them, which can brighten a weak or forbidden transition, though not one that parity forbids, and can shrink the spread between polarisations. r²SCAN misplaces the f levels of Am, so the transitions from or to them are unreliable.", "The remaining notes are on the crystal's structure and ground state.", "The magnetic order is undecided, since the lowest states are too close to rank with confidence.", "The gap depends on the order: in r²SCAN and on the same k-points, another state, with opposed spins and no net moment, has a gap that is 0.28 eV wider."]}, "run_times": {"this_property": ["HSE06 single point, 2 runs (12 atoms, 4×4×4 k-mesh, spin-polarised): 67 s to 2.0 min each on 16 vCPUs (Intel Xeon).", "PBEsol+U single point, 2 runs (12 atoms, 16 k-points, spin-polarised): 6 to 9 s each on 4 vCPUs.", "PBEsol+U search for the lowest filling of the orbitals (12 atoms, 16 k-points, spin-polarised, light settings): 77 s on 4 vCPUs (Intel Xeon).", "r²SCAN single point with independent-particle optics, 2 runs (12 atoms, 256 k-points, spin-polarised): 81 s (1 k-point for the optics, 44 empty bands) and 9.1 min (64 empty bands, k·p interpolation between the k-points) on 4 vCPUs (AMD EPYC).", "Together these used 98 vCPU-minutes."]}}